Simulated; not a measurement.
{"formula": "MnWO4", "space_group": "P2/c", "property": "cell", "units": {"volume": "Å³ per atom", "a": "Å", "b": "Å", "c": "Å", "β": "degrees"}, "notes": ["The measured volume is a single paper's, mostly at room temperature, and other papers' can differ from it by 1 or 2%.", "A calculated cell leaves out zero-point and thermal expansion, unless its method names them.", "The starting structure is a measured one from the Crystallography Open Database, with 12 atoms in the primitive cell.", "The ground states with a U are in r²SCAN+U (U = 1.7 eV on Mn and 3 eV on W) and PBE+U (U = 3.9 eV on Mn and 6.2 eV on W).", "Each ground state has the lowest of a few collinear magnetic orders, which needn't be the real crystal's.", "A method without structure_from relaxed the crystal itself. Its time sums all of its runs on this crystal, with any search of magnetic orders. A method with structure_from starts from that ground state, whose runs its time leaves out, and so does one with relaxed_again_from, which then relaxes the crystal by its own method. Runs on elements and free atoms, which many crystals share, are mostly left out too. Machines differ, so like runs' times can differ severalfold. K-points are counted before symmetry."], "caution": "Some of these results are doubtful; see the notes after them.", "calculated": {"learned potentials": [{"method": "PET-OMATPES (a learned potential that was trained on r²SCAN), at its own relaxed structure and not DFT's", "program": "UPET 0.3.1; MACE 0.3.16; ASE 3.30", "calculation": "a look by learned potentials", "values": {"volume": 11.45}, "vCPU_hours": 2.5, "longest_run": "The learned potentials MACE-MPA-0, PET-MAD, PET-OMat and PET-OMATPES, relaxation in each (196 atoms): 4.3 min on 16 vCPUs (AMD EPYC)"}], "the local density approximation": [{"method": "LDA", "program": "our DFT code", "values": {"volume": 10.6, "a": 4.613, "b": 5.601, "c": 4.921, "β": 90.83}, "magnetic_order": "antiferromagnetic", "vCPU_hours": 4.7, "longest_run": "Our DFT code, LDA relaxation (48 atoms, 36 k-points, spin-polarised, 8 steps): 6.5 min on 16 vCPUs (Intel Xeon)"}], "GGAs": [{"method": "AM05", "program": "VASP 6.6.1", "values": {"volume": 11.19, "a": 4.724, "b": 5.721, "c": 4.968, "β": 91.13}, "magnetic_order": "antiferromagnetic"}, {"method": "BLYP", "program": "our DFT code", "values": {"volume": 12.03, "a": 4.835, "b": 5.896, "c": 5.066, "β": 91.07}, "magnetic_order": "antiferromagnetic", "vCPU_hours": 4.0, "longest_run": "Our DFT code, BLYP relaxation (48 atoms, 18 k-points, spin-polarised, 7 steps): 5.7 min on 16 vCPUs (Intel Xeon)"}, {"method": "PBE", "program": "VASP 6.6.1", "values": {"volume": 11.65, "a": 4.793, "b": 5.813, "c": 5.019, "β": 91.18}, "magnetic_order": "antiferromagnetic"}, {"method": "PBE", "program": "our DFT code", "values": {"volume": 11.64, "a": 4.793, "b": 5.814, "c": 5.015, "β": 91.09}, "magnetic_order": "antiferromagnetic", "vCPU_hours": 3.8, "longest_run": "Our DFT code, PBE single point with band energies (48 atoms, 64 k-points, bands at 38 k-points, spin-polarised): 4.1 min on 16 vCPUs (Intel Xeon)"}, {"method": "PBEsol", "program": "our DFT code", "values": {"volume": 11.09, "a": 4.706, "b": 5.696, "c": 4.963, "β": 91.07}, "magnetic_order": "antiferromagnetic", "vCPU_hours": 2.3, "longest_run": "Our DFT code, PBEsol relaxation (24 atoms, 36 k-points, spin-polarised, 7 steps): 76 s on 16 vCPUs (Intel Xeon)"}, {"method": "PBEsol", "program": "VASP 6.6.1", "values": {"volume": 11.11, "a": 4.709, "b": 5.699, "c": 4.967, "β": 91.03}, "magnetic_order": "antiferromagnetic"}, {"method": "revPBE", "program": "our DFT code", "values": {"volume": 12.01, "a": 4.85, "b": 5.899, "c": 5.039, "β": 91.25}, "magnetic_order": "antiferromagnetic", "vCPU_hours": 4.1, "longest_run": "Our DFT code, revPBE single point with band energies (48 atoms, 64 k-points, bands at 49 k-points, spin-polarised): 3.9 min on 16 vCPUs (Intel Xeon)"}, {"method": "RPBE", "program": "our DFT code", "values": {"volume": 12.14, "a": 4.869, "b": 5.933, "c": 5.046, "β": 91.32}, "magnetic_order": "antiferromagnetic", "vCPU_hours": 4.4, "longest_run": "Our DFT code, RPBE single point with band energies (48 atoms, 64 k-points, bands at 49 k-points, spin-polarised): 4.5 min on 16 vCPUs (Intel Xeon)"}, {"method": "PBEsol, at 300 K with vibrations, on the crystal relaxed again in that", "program": "Our DFT code; the learned potential PET-OMat", "relaxed_again_from": "r²SCAN+U", "calculation": "quasi-harmonic phonons", "magnetic_order_of_its_ground_state": "antiferromagnetic", "notes": ["Learned potentials only chose its wavevectors and screened its stability."], "values": {"volume": 11.2}, "details": {"volume": "and 11.09 without them"}, "vCPU_hours": 14, "longest_run": "Our DFT code, PBEsol single point (48 atoms, 48 k-points, spin-polarised): 5.5 min on 16 vCPUs (Intel Xeon)"}], "GGAs with dispersion forces": [{"method": "BEEF-vdW", "program": "VASP 6.6.1", "values": {"volume": 11.93, "a": 4.842, "b": 5.871, "c": 5.038, "β": 90.94}, "magnetic_order": "antiferromagnetic"}, {"method": "optB86b-vdW", "program": "VASP 6.6.1", "values": {"volume": 11.32, "a": 4.739, "b": 5.737, "c": 4.995, "β": 91.06}, "magnetic_order": "antiferromagnetic"}, {"method": "optB88-vdW", "program": "VASP 6.6.1", "values": {"volume": 11.43, "a": 4.751, "b": 5.76, "c": 5.011, "β": 91.01}, "magnetic_order": "antiferromagnetic"}, {"method": "PBE+D3", "program": "our DFT code", "caution": "Some of these results are doubtful; see the notes after them.", "values": {"volume": 11.35, "a": 4.744, "b": 5.749, "c": 4.993, "β": 91.05}, "magnetic_order": "antiferromagnetic", "vCPU_hours": 1.4, "longest_run": "Our DFT code, PBE+D3 single point (12 atoms, 288 k-points, spin-polarised): 40 s on 4 vCPUs (Intel Xeon)"}, {"method": "rev-vdW-DF2", "program": "VASP 6.6.1", "values": {"volume": 11.31, "a": 4.736, "b": 5.738, "c": 4.995, "β": 91.03}, "magnetic_order": "antiferromagnetic"}, {"method": "revPBE+D3", "program": "our DFT code", "caution": "Some of these results are doubtful; see the notes after them.", "values": {"volume": 11.4, "a": 4.753, "b": 5.759, "c": 4.996, "β": 91.07}, "magnetic_order": "antiferromagnetic", "vCPU_hours": 1.8, "longest_run": "Our DFT code, revPBE+D3 relaxation (12 atoms, 150 k-points, spin-polarised, 8 steps): 83 s on 16 vCPUs (Intel Xeon)"}, {"method": "rVV10", "program": "VASP 6.6.1", "values": {"volume": 11.61, "a": 4.771, "b": 5.792, "c": 5.044, "β": 90.97}, "magnetic_order": "antiferromagnetic"}, {"method": "vdW-DF-cx", "program": "VASP 6.6.1", "values": {"volume": 11.21, "a": 4.726, "b": 5.715, "c": 4.98, "β": 91.08}, "magnetic_order": "antiferromagnetic"}, {"method": "vdW-DF2", "program": "VASP 6.6.1", "values": {"volume": 12.18, "a": 4.848, "b": 5.911, "c": 5.103, "β": 90.93}, "magnetic_order": "antiferromagnetic"}, {"method": "vdW-DF3-opt2", "program": "VASP 6.6.1", "values": {"volume": 11.26, "a": 4.728, "b": 5.727, "c": 4.991, "β": 91.02}, "magnetic_order": "antiferromagnetic"}], "meta-GGAs": [{"method": "LAK", "program": "VASP 6.6.1", "values": {"volume": 11.73, "a": 4.825, "b": 5.817, "c": 5.016, "β": 90.88}, "magnetic_order": "antiferromagnetic"}, {"method": "MS2", "program": "VASP 6.6.1", "values": {"volume": 11.33, "a": 4.765, "b": 5.735, "c": 4.978, "β": 91.22}, "magnetic_order": "antiferromagnetic"}, {"method": "revTPSS", "program": "VASP 6.6.1", "values": {"volume": 11.36, "a": 4.765, "b": 5.736, "c": 4.99, "β": 91.15}, "magnetic_order": "antiferromagnetic"}, {"method": "r²SCAN", "program": "our DFT code", "values": {"volume": 11.4, "a": 4.777, "b": 5.749, "c": 4.981, "β": 91.04}, "magnetic_order": "antiferromagnetic", "vCPU_hours": 2.9, "longest_run": "Our DFT code, r²SCAN relaxation (24 atoms, 36 k-points, spin-polarised, 5 steps): 2.3 min on 16 vCPUs (Intel Xeon)"}, {"method": "r²SCAN", "program": "VASP 6.6.1", "values": {"volume": 11.4, "a": 4.776, "b": 5.747, "c": 4.984, "β": 91.07}, "magnetic_order": "antiferromagnetic"}, {"method": "r²SCAN", "program": "ABINIT 10.8.3", "values": {"volume": 11.43, "a": 4.78, "b": 5.754, "c": 4.988, "β": 90.93}, "magnetic_order": "antiferromagnetic"}, {"method": "r²SCAN+D3", "program": "our DFT code", "caution": "Some of these results are doubtful; see the notes after them.", "values": {"volume": 11.28, "a": 4.759, "b": 5.723, "c": 4.971, "β": 91.01}, "magnetic_order": "antiferromagnetic", "vCPU_hours": 2.5, "longest_run": "Our DFT code, r²SCAN+D3 single point with band energies (24 atoms, 150 k-points, bands at 95 k-points, spin-polarised): 1.9 min on 16 vCPUs (Intel Xeon)"}, {"method": "r²SCAN+D4", "program": "our DFT code", "values": {"volume": 11.35, "a": 4.766, "b": 5.735, "c": 4.981, "β": 90.91}, "magnetic_order": "antiferromagnetic", "vCPU_hours": 2.6, "longest_run": "Our DFT code, r²SCAN+D4 relaxation (24 atoms, 36 k-points, spin-polarised, 8 steps): 96 s on 16 vCPUs (Intel Xeon)"}, {"method": "r²SCAN+rVV10", "program": "our DFT code", "values": {"volume": 11.26, "a": 4.756, "b": 5.717, "c": 4.97, "β": 91.02}, "magnetic_order": "antiferromagnetic", "vCPU_hours": 3.1, "longest_run": "Our DFT code, r²SCAN+rVV10 single point (12 atoms, 300 k-points, spin-polarised): 2.4 min on 16 vCPUs (Intel Xeon)"}, {"method": "SCAN", "program": "VASP 6.6.1", "values": {"volume": 11.3, "a": 4.763, "b": 5.736, "c": 4.965, "β": 90.91}, "magnetic_order": "antiferromagnetic"}], "functionals with a Hubbard U": [{"method": "PBE+U", "program": "our DFT code", "values": {"volume": 12.1, "a": 4.895, "b": 5.866, "c": 5.059, "β": 91.27}, "magnetic_order": "antiferromagnetic", "vCPU_hours": 1.2, "longest_run": "Our DFT code, PBE+U single point (12 atoms, 256 k-points, spin-polarised): 1.8 min on 4 vCPUs (Intel Xeon)"}, {"method": "r²SCAN+U", "program": "our DFT code", "values": {"volume": 11.6, "a": 4.824, "b": 5.771, "c": 5, "β": 91.1}, "magnetic_order": "antiferromagnetic", "vCPU_hours": 1.9, "longest_run": "Our DFT code, r²SCAN+U single point with band energies (24 atoms, 150 k-points, bands at 95 k-points, spin-polarised): 96 s on 16 vCPUs (Intel Xeon)"}, {"method": "r²SCAN+U, at 300 K with vibrations", "program": "Our DFT code; the learned potential PET-OMat", "structure_from": "r²SCAN+U", "calculation": "quasi-harmonic phonons", "magnetic_order_of_its_ground_state": "antiferromagnetic", "notes": ["Learned potentials only chose its wavevectors and screened its stability."], "values": {"volume": 11.71}, "details": {"volume": "and 11.60 without them"}, "vCPU_hours": 21, "longest_run": "Our DFT code, r²SCAN+U single point (48 atoms, 36 k-points, spin-polarised): 6.4 min on 16 vCPUs (Intel Xeon)"}], "hybrid functionals": [{"method": "B3LYP", "program": "our DFT code", "values": {"volume": 11.89, "a": 4.849, "b": 5.856, "c": 5.027, "β": 91.01}, "magnetic_order": "antiferromagnetic", "vCPU_hours": 19, "longest_run": "Our DFT code, B3LYP relaxation (24 atoms, 24 k-points, spin-polarised, 7 steps): 35 min on 16 vCPUs (Intel Xeon)"}, {"method": "HSE06", "program": "our DFT code", "values": {"volume": 11.59, "a": 4.825, "b": 5.789, "c": 4.981, "β": 91.14}, "magnetic_order": "antiferromagnetic", "vCPU_hours": 18, "longest_run": "Our DFT code, HSE06 single point with band energies (24 atoms, 30 k-points, bands at 6 k-points, spin-polarised): 18 min on 16 vCPUs (Intel Xeon)"}, {"method": "HSE06+D3", "program": "our DFT code", "caution": "Some of these results are doubtful; see the notes after them.", "values": {"volume": 11.29, "a": 4.782, "b": 5.72, "c": 4.955, "β": 91.09}, "magnetic_order": "antiferromagnetic", "vCPU_hours": 15, "longest_run": "Our DFT code, HSE06+D3 relaxation (24 atoms, 24 k-points, spin-polarised, 6 steps): 14 min on 16 vCPUs (Intel Xeon)"}, {"method": "HSEsol", "program": "our DFT code", "values": {"volume": 11.26, "a": 4.778, "b": 5.717, "c": 4.945, "β": 91.09}, "magnetic_order": "antiferromagnetic", "vCPU_hours": 22, "longest_run": "Our DFT code, HSEsol relaxation (24 atoms, 24 k-points, spin-polarised, 6 steps): 34 min on 16 vCPUs (Intel Xeon)"}, {"method": "PBE0", "program": "our DFT code", "values": {"volume": 11.59, "a": 4.825, "b": 5.788, "c": 4.981, "β": 91.12}, "magnetic_order": "antiferromagnetic", "vCPU_hours": 23, "longest_run": "Our DFT code, PBE0 relaxation (24 atoms, 24 k-points, spin-polarised, 7 steps): 35 min on 16 vCPUs (Intel Xeon)"}, {"method": "r²SCAN0", "program": "our DFT code", "values": {"volume": 11.42, "a": 4.808, "b": 5.743, "c": 4.962, "β": 91.06}, "magnetic_order": "antiferromagnetic", "vCPU_hours": 15, "longest_run": "Our DFT code, r²SCAN0 relaxation (24 atoms, 24 k-points, spin-polarised, 8 steps): 21 min on 16 vCPUs (Intel Xeon)"}, {"method": "r²SCANh", "program": "our DFT code", "values": {"volume": 11.43, "a": 4.796, "b": 5.75, "c": 4.974, "β": 91.03}, "magnetic_order": "antiferromagnetic", "vCPU_hours": 13, "longest_run": "Our DFT code, r²SCANh relaxation (24 atoms, 24 k-points, spin-polarised, 6 steps): 12 min on 16 vCPUs (Intel Xeon)"}]}, "without_a_value": [{"methods": ["r²SCAN-L in VASP"], "why": "Our set-up doesn't run it."}, {"methods": ["OFR2 in VASP"], "why": "Our set-up doesn't run it."}, {"methods": ["AFQMC on the volume"], "why": "Our set-up doesn't run it: As it's set up here, AFQMC walks closed shells at one k-point, so it takes only an insulator without moments, and this crystal isn't one."}], "notes_on_the_results": {"notes_on_several_methods": [{"methods": ["PBE+D3", "revPBE+D3", "r²SCAN+D3", "HSE06+D3"], "note": "D3's coefficients change steeply with this crystal's size, which may have given it a false cell, energy, modulus or magnetic order."}]}}